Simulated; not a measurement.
{"material": "amorphous SiO₂/largely crystalline HfO₂ with an oxide layer of 50% Ga and 50% Mo", "family": "dipole layers between amorphous silica and largely crystalline hafnia", "design": {"dopant": "Ga", "codopant": "Mo", "share": 50}, "added_cations_1e14_per_cm2": {"Ga": 3.63, "Mo": 3.63}, "method": "Learned potentials made this structure. NEP89 quenched the two films, and PET-MAD relaxed them, and then, with every mass set to 25 u, melted the middle of the stack at 5000 K, held it at 3200 K for 4.5 ps, cooled it to 1400 K in 9 ps and then to 100 K, and relaxed it. r²SCAN at 500 eV (PAW, Γ point, dipole correction) then relaxed it for up to 12 steps, towards 0.12 eV/Å. Atoms tagged 0 stayed where the potentials put them, and those tagged 2 moved as one body. The undoped stacks' and crystalline oxides' values were calculated beforehand in the DFT code, with the same PAW files. A threshold shift is the vacuum step of a blank, which is the same stack with a layer of HfO₂, less this stack's.", "check_against_measurements": "This method missed its check: for six elements, differences between mean shifts were 0.32 V off, where 0.25 was allowed and predicting no change gives 0.44. That supports a large change's direction, and not its size. The other quantities are unchecked. No measured shift was compared for Ga. No measured shift was compared for Mo.", "limits": "There is no silicon channel, gate metal or fixed charge, and the layer was put at the interface by hand. The potentials have no explicit long-range electrostatics. PET-MAD's energies favour large dipoles more than r²SCAN's do, so it probably exaggerates differences between layers. The slab's free faces can set its gap. The melt's height is fixed by an assumed volume for each oxide, which the added thickness mostly repeats.", "note": "This is one small glass. Its step scatters from glass to glass by 0.6 to 1.2 V, depending on the layer, so only the mean of many is a prediction. A state's shares are as the DFT code divides it among the atoms, and another division would give other shares.", "zero_of_the_shifts": "The blank only adds HfO₂ to HfO₂, which should shift nothing, yet its vacuum step lies 0.26 ± 0.05 V from that of the stack with no layer, for an unknown cause. So the zero of these shifts is unsure by about that much, and those from the blank were mostly more negative than the measured ones.", "threshold_shift_of_all_cells_V": {"mean": -0.004, "standard_error": 0.075, "cells": 128, "mean_from_the_stack_with_no_layer": 0.261}, "r2SCAN": {"vacuum_step_hafnia_less_silica_eV": -1.474, "slab_gap_eV": 2.41, "highest_filled_state_shares": {"Si": 0.01, "O": 0.94, "Hf": 0.0, "Ga": 0.04, "Mo": 0.01}, "lowest_empty_state_shares": {"Si": 0.0, "O": 0.4, "Hf": 0.01, "Ga": 0.02, "Mo": 0.57}, "threshold_shift_V": 0.233, "largest_force_left_eV_per_angstrom": 0.098, "dopants": {"Ga": {"effective_coordination_number": 4.01, "oxygen_bond_angstrom": 1.864, "share_of_its_oxygens_on_Si": 0.14, "share_of_its_oxygens_on_Hf": 0.5}, "Mo": {"effective_coordination_number": 3.72, "oxygen_bond_angstrom": 1.776, "share_of_its_oxygens_on_Si": 0.12, "share_of_its_oxygens_on_Hf": 0.38}}, "Si_O_Si_bridges": 46, "oxygens_on_one_Si": 4, "O_O_bonds": 0}, "structure_from_the_learned_potentials": {"cell_angstrom": [10.5, 10.5, 30.0], "elements": "Si Si O O O O Si Si O Si Si Si O O Si O O O O O Si Si Si O Si Si O O Si Si O Si O O O O O Si Si O O O O O O O O O O O Si O Si O O O Si O O O Si O O O O O O O O Si Si O O O O O Hf Hf Hf O O O Hf O O O O O Hf O Hf O Hf O O O O Hf O O Hf O Hf Hf Hf O O Hf Hf O Hf O O O O O Hf O O O O O Hf Hf Hf O Hf O Hf O O O O O O Hf O O O O O Hf O Hf Ga O Ga O Mo Ga O Mo O O O Mo O O O O Mo O Ga O O O O O O O", "tags": "11101110100010000010101010011111000100001110011001001010010111100110010111211111121212222121212112221222111211222212111221212112221111222222112111111111111111111111111111", "positions_angstrom": [[1.426, 0.188, 12.348], [8.086, 1.064, 9.491], [1.834, 5.696, 9.772], [2.651, 1.291, 7.455], [1.652, 9.18, 12.912], [8.797, 8.857, 12.42], [3.056, 8.354, 12.805], [8.625, 1.405, 6.346], [7.358, 6.566, 12.677], [2.862, 2.906, 7.386], [1.826, 6.92, 8.738], [10.411, 3.842, 6.296], [2.984, 6.731, 12.935], [6.499, 3.457, 7.619], [7.624, 4.631, 7.663], [4.256, 3.054, 6.464], [7.015, 5.874, 6.839], [8.949, 10.359, 5.923], [6.259, 8.946, 12.751], [7.37, 8.236, 5.797], [8.946, 10.472, 12.412], [3.783, 0.12, 7.493], [2.627, 4.35, 10.18], [3.461, 9.398, 6.462], [7.408, 8.07, 12.058], [7.291, 8.768, 9.004], [8.755, 1.414, 7.989], [7.794, 4.187, 13.645], [9.341, 4.306, 13.054], [7.774, 4.011, 10.523], [8.053, 0.558, 13.728], [3.647, 5.256, 12.759], [2.096, 7.242, 5.592], [6.136, 8.044, 8.114], [7.091, 1.838, 5.86], [2.632, 4.139, 13.386], [9.135, 4.276, 7.209], [0.604, 6.722, 6.08], [6.324, 7.329, 6.65], [3.176, 3.6, 8.844], [2.126, 1.552, 12.932], [10.41, 0.461, 12.777], [7.558, 2.483, 10.044], [7.843, 4.937, 9.227], [9.776, 2.42, 5.714], [7.35, 8.013, 10.431], [1.651, 8.348, 9.488], [1.421, 3.504, 6.879], [3.222, 7.095, 7.915], [9.1, 4.34, 11.437], [3.409, 7.758, 6.437], [8.639, 8.682, 8.044], [6.651, 5.102, 12.856], [4.869, 7.239, 5.928], [3.594, 8.688, 11.282], [10.0, 7.893, 5.815], [8.78, 8.806, 6.396], [1.855, 0.112, 10.77], [7.026, 10.352, 9.251], [6.491, 4.396, 11.413], [1.616, 3.08, 12.674], [5.142, 5.245, 13.43], [1.655, 3.386, 11.063], [5.224, 0.85, 7.268], [3.758, 9.966, 8.954], [0.076, 3.264, 13.21], [3.802, 4.857, 11.182], [0.204, 5.249, 5.459], [0.657, 6.54, 7.697], [2.738, 9.411, 10.096], [5.748, 2.313, 6.747], [8.805, 0.519, 10.873], [6.428, 7.89, 18.802], [6.39, 2.526, 20.916], [8.033, 2.481, 24.536], [1.233, 7.582, 18.965], [7.431, 5.677, 18.7], [5.011, 4.216, 20.45], [5.05, 7.648, 20.411], [8.394, 5.881, 16.807], [3.842, 9.262, 20.498], [2.783, 5.985, 24.529], [10.221, 7.854, 20.319], [10.474, 2.484, 24.478], [1.123, 4.302, 19.05], [8.035, 5.979, 24.531], [2.776, 9.484, 24.533], [10.428, 7.736, 22.522], [9.179, 7.732, 24.108], [3.106, 0.682, 19.163], [6.592, 9.48, 23.008], [1.164, 2.373, 20.844], [9.18, 0.73, 24.11], [0.988, 6.006, 20.932], [7.705, 4.227, 22.719], [9.829, 7.992, 15.591], [9.172, 8.372, 18.513], [3.926, 0.732, 24.108], [5.178, 0.731, 22.524], [7.708, 0.728, 22.722], [2.47, 2.624, 19.207], [5.179, 7.73, 22.522], [3.926, 7.733, 24.105], [3.929, 4.233, 24.11], [10.278, 0.782, 20.385], [6.317, 9.435, 20.89], [3.756, 7.416, 18.641], [1.343, 5.985, 23.002], [7.619, 9.593, 19.25], [6.378, 5.878, 20.654], [6.593, 5.979, 23.007], [7.706, 7.732, 22.72], [5.178, 4.231, 22.525], [10.43, 0.732, 22.523], [1.077, 9.608, 20.625], [10.475, 5.984, 24.476], [2.34, 5.94, 19.38], [9.011, 9.523, 20.75], [3.885, 2.509, 20.672], [2.456, 7.736, 22.714], [2.458, 0.735, 22.717], [6.231, 0.712, 18.994], [6.592, 2.478, 23.008], [7.618, 2.375, 19.302], [1.34, 9.485, 23.003], [9.099, 2.498, 20.722], [4.792, 0.62, 20.429], [10.47, 9.485, 24.478], [1.343, 2.484, 23.005], [2.781, 2.484, 24.534], [8.7, 4.062, 18.819], [5.647, 5.864, 17.534], [9.036, 6.164, 20.096], [6.231, 3.893, 18.77], [5.217, 9.48, 24.476], [9.18, 4.229, 24.106], [5.223, 2.48, 24.482], [5.225, 5.984, 24.482], [8.028, 9.481, 24.541], [2.457, 4.234, 22.719], [3.795, 5.992, 20.8], [10.095, 4.332, 20.355], [10.429, 4.23, 22.52], [2.535, 9.226, 18.804], [5.532, 8.901, 14.398], [9.868, 5.587, 13.968], [5.155, 7.777, 17.289], [6.03, 7.872, 15.731], [7.578, 0.595, 15.582], [4.174, 0.694, 16.611], [2.413, 0.961, 15.891], [9.773, 6.219, 15.724], [1.057, 9.772, 17.515], [3.441, 4.956, 16.179], [7.784, 9.802, 16.789], [4.764, 4.214, 16.941], [0.396, 2.835, 15.996], [0.774, 1.659, 18.389], [7.739, 2.032, 16.46], [8.829, 0.749, 18.886], [0.785, 1.292, 16.564], [4.085, 2.369, 17.432], [9.892, 9.177, 17.014], [4.105, 9.511, 17.356], [9.844, 0.319, 15.905], [5.724, 0.373, 15.395], [3.809, 9.005, 14.051], [5.774, 3.657, 15.709], [3.628, 4.356, 18.882], [0.663, 5.798, 16.57]]}, "structure_after_r2SCAN": {"cell_angstrom": [10.5, 10.5, 30.0], "elements": "Si Si O O O O Si Si O Si Si Si O O Si O O O O O Si Si Si O Si Si O O Si Si O Si O O O O O Si Si O O O O O O O O O O O Si O Si O O O Si O O O Si O O O O O O O O Si Si O O O O O Hf Hf Hf O O O Hf O O O O O Hf O Hf O Hf O O O O Hf O O Hf O Hf Hf Hf O O Hf Hf O Hf O O O O O Hf O O O O O Hf Hf Hf O Hf O Hf O O O O O O Hf O O O O O Hf O Hf Ga O Ga O Mo Ga O Mo O O O Mo O O O O Mo O Ga O O O O O O O", "tags": "11101110100010000010101010011111000100001110011001001010010111100110010111211111121212222121212112221222111211222212111221212112221111222222112111111111111111111111111111", "positions_angstrom": [[1.687, 0.207, 12.362], [8.106, 1.045, 9.463], [1.867, 5.699, 9.777], [2.651, 1.291, 7.455], [1.96, 9.256, 13.026], [9.083, 8.799, 12.258], [3.296, 8.339, 12.816], [8.625, 1.405, 6.346], [7.487, 6.625, 12.607], [2.862, 2.906, 7.386], [1.826, 6.92, 8.738], [10.411, 3.842, 6.296], [3.105, 6.731, 12.973], [6.499, 3.457, 7.619], [7.624, 4.631, 7.663], [4.256, 3.054, 6.464], [7.015, 5.874, 6.839], [8.949, 10.359, 5.923], [6.571, 9.138, 12.537], [7.37, 8.236, 5.797], [9.21, 10.416, 12.24], [3.783, 0.12, 7.493], [2.697, 4.377, 10.187], [3.461, 9.398, 6.462], [7.632, 8.094, 11.951], [7.291, 8.768, 9.004], [8.755, 1.414, 7.989], [8.054, 4.316, 13.585], [9.537, 4.302, 12.867], [7.821, 3.952, 10.48], [8.415, 0.548, 13.584], [3.792, 5.274, 12.754], [2.096, 7.242, 5.592], [6.136, 8.044, 8.114], [7.091, 1.838, 5.86], [2.786, 4.155, 13.392], [9.135, 4.276, 7.209], [0.604, 6.722, 6.08], [6.324, 7.329, 6.65], [3.176, 3.6, 8.844], [2.321, 1.583, 12.967], [10.644, 0.448, 12.61], [7.53, 2.433, 10.035], [7.843, 4.937, 9.227], [9.776, 2.42, 5.714], [7.488, 7.944, 10.353], [1.674, 8.338, 9.519], [1.421, 3.504, 6.879], [3.222, 7.095, 7.915], [9.23, 4.181, 11.282], [3.409, 7.758, 6.437], [8.639, 8.682, 8.044], [6.823, 5.158, 12.842], [4.869, 7.239, 5.928], [3.713, 8.602, 11.244], [10.0, 7.893, 5.815], [8.78, 8.806, 6.396], [2.063, 0.106, 10.795], [7.026, 10.352, 9.251], [6.618, 4.376, 11.449], [1.769, 3.093, 12.695], [5.301, 5.296, 13.395], [1.771, 3.393, 11.089], [5.224, 0.85, 7.268], [3.758, 9.966, 8.954], [0.205, 3.224, 13.189], [3.892, 4.898, 11.162], [0.204, 5.249, 5.459], [0.657, 6.54, 7.697], [2.82, 9.351, 10.104], [5.748, 2.313, 6.747], [8.961, 0.493, 10.742], [7.21, 7.694, 18.397], [7.217, 2.36, 20.484], [8.863, 2.292, 24.116], [2.011, 7.384, 18.545], [8.23, 5.505, 18.293], [5.838, 4.02, 20.055], [5.838, 7.456, 20.012], [9.152, 5.821, 16.424], [4.626, 9.068, 20.088], [3.613, 5.796, 24.11], [11.013, 7.664, 19.908], [11.304, 2.295, 24.059], [1.922, 4.132, 18.615], [8.865, 5.79, 24.111], [3.606, 9.296, 24.114], [11.258, 7.547, 22.102], [10.009, 7.544, 23.689], [3.889, 0.499, 18.746], [7.422, 9.292, 22.589], [1.966, 2.204, 20.454], [10.01, 0.541, 23.691], [1.792, 5.816, 20.517], [8.536, 4.038, 22.3], [10.508, 8.007, 15.172], [9.944, 8.192, 18.103], [4.756, 0.543, 23.689], [6.008, 0.542, 22.104], [8.538, 0.539, 22.303], [3.275, 2.455, 18.83], [6.009, 7.541, 22.102], [4.756, 7.545, 23.686], [4.759, 4.044, 23.691], [11.07, 0.599, 19.974], [7.109, 9.243, 20.484], [4.546, 7.211, 18.25], [2.173, 5.797, 22.583], [8.395, 9.401, 18.86], [7.185, 5.694, 20.234], [7.423, 5.791, 22.588], [8.537, 7.543, 22.301], [6.008, 4.042, 22.106], [11.26, 0.543, 22.103], [1.883, 9.42, 20.21], [11.305, 5.796, 24.056], [3.148, 5.76, 18.984], [9.811, 9.329, 20.351], [4.693, 2.314, 20.279], [3.286, 7.547, 22.295], [3.288, 0.546, 22.298], [6.986, 0.517, 18.596], [7.422, 2.289, 22.589], [8.412, 2.194, 18.828], [2.17, 9.296, 22.584], [9.907, 2.31, 20.263], [5.574, 0.421, 20.032], [11.301, 9.296, 24.059], [2.173, 2.295, 22.586], [3.611, 2.296, 24.115], [9.492, 3.898, 18.399], [6.466, 5.683, 17.067], [9.841, 5.981, 19.687], [7.002, 3.72, 18.331], [6.047, 9.292, 24.057], [10.01, 4.04, 23.687], [6.053, 2.292, 24.063], [6.055, 5.796, 24.062], [8.858, 9.292, 24.122], [3.287, 4.045, 22.3], [4.598, 5.817, 20.422], [10.905, 4.14, 19.927], [11.259, 4.041, 22.101], [3.288, 9.03, 18.414], [5.944, 8.992, 14.217], [10.217, 5.685, 13.464], [5.917, 7.568, 16.903], [6.664, 7.798, 15.306], [8.133, 0.52, 15.429], [4.788, 0.557, 16.416], [3.097, 0.835, 15.593], [10.409, 6.236, 15.234], [1.794, 9.645, 17.166], [4.108, 4.902, 16.001], [8.395, 9.637, 16.485], [5.466, 4.077, 16.596], [1.129, 2.744, 15.686], [1.518, 1.515, 18.056], [8.302, 1.923, 16.4], [9.611, 0.537, 18.485], [1.47, 1.189, 16.238], [4.756, 2.258, 17.136], [10.64, 9.087, 16.655], [4.818, 9.315, 16.995], [10.454, 0.259, 15.651], [6.283, 0.292, 15.2], [4.2, 8.911, 13.991], [6.24, 3.395, 15.257], [4.439, 4.192, 18.544], [1.366, 5.714, 15.884]]}, "run_times": ["melt and quench of 2 cells with the learned potential PET-MAD, 64 runs (170 atoms): 2,516 to 6,238 s each on 4 vCPUs (AMD EPYC, Intel Xeon).", "r²SCAN relaxation, 128 runs (170 atoms): 104 to 777 s each on 16 vCPUs (AMD EPYC, Intel Xeon).", "HSE06 single point, 4 runs (170 atoms): 717 to 987 s each on 16 vCPUs (AMD EPYC, Intel Xeon)."]}